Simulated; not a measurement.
{"material": "amorphous SiO₂/largely crystalline HfO₂ with an oxide layer of 50% Ag and 50% V", "family": "dipole layers between amorphous silica and largely crystalline hafnia", "design": {"dopant": "Ag", "codopant": "V", "share": 50}, "added_cations_1e14_per_cm2": {"Ag": 3.63, "V": 3.63}, "method": "Learned potentials made this structure. NEP89 quenched the two films, and PET-MAD relaxed them, and then, with every mass set to 25 u, melted the middle of the stack at 5000 K, held it at 3200 K for 4.5 ps, cooled it to 1400 K in 9 ps and then to 100 K, and relaxed it. r²SCAN at 500 eV (PAW, Γ point, dipole correction) then relaxed it for up to 12 steps, towards 0.12 eV/Å. Atoms tagged 0 stayed where the potentials put them, and those tagged 2 moved as one body. The undoped stacks' and crystalline oxides' values were calculated beforehand in the DFT code, with the same PAW files. A threshold shift is the vacuum step of a blank, which is the same stack with a layer of HfO₂, less this stack's.", "check_against_measurements": "This method missed its check: for six elements, differences between mean shifts were 0.32 V off, where 0.25 was allowed and predicting no change gives 0.44. That supports a large change's direction, and not its size. The other quantities are unchecked. No measured shift was compared for Ag. No measured shift was compared for V.", "limits": "There is no silicon channel, gate metal or fixed charge, and the layer was put at the interface by hand. The potentials have no explicit long-range electrostatics. PET-MAD's energies favour large dipoles more than r²SCAN's do, so it probably exaggerates differences between layers. The slab's free faces can set its gap. The melt's height is fixed by an assumed volume for each oxide, which the added thickness mostly repeats.", "note": "This is one small glass. Its step scatters from glass to glass by 0.6 to 1.2 V, depending on the layer, so only the mean of many is a prediction. A state's shares are as the DFT code divides it among the atoms, and another division would give other shares.", "zero_of_the_shifts": "The blank only adds HfO₂ to HfO₂, which should shift nothing, yet its vacuum step lies 0.26 ± 0.05 V from that of the stack with no layer, for an unknown cause. So the zero of these shifts is unsure by about that much, and those from the blank were mostly more negative than the measured ones.", "threshold_shift_of_all_cells_V": {"mean": -0.588, "standard_error": 0.077, "cells": 123, "mean_from_the_stack_with_no_layer": -0.32}, "r2SCAN": {"vacuum_step_hafnia_less_silica_eV": -0.241, "slab_gap_eV": 2.107, "highest_filled_state_shares": {"Si": 0.02, "O": 0.31, "Hf": 0.0, "V": 0.02, "Ag": 0.64}, "lowest_empty_state_shares": {"Si": 0.0, "O": 0.24, "Hf": 0.02, "V": 0.73, "Ag": 0.02}, "threshold_shift_V": -1.6, "largest_force_left_eV_per_angstrom": 0.107, "dopants": {"Ag": {"effective_coordination_number": 2.74, "oxygen_bond_angstrom": 2.191, "share_of_its_oxygens_on_Si": 0.4, "share_of_its_oxygens_on_Hf": 0.3}, "V": {"effective_coordination_number": 3.63, "oxygen_bond_angstrom": 1.714, "share_of_its_oxygens_on_Si": 0.12, "share_of_its_oxygens_on_Hf": 0.56}}, "Si_O_Si_bridges": 45, "oxygens_on_one_Si": 5, "O_O_bonds": 0}, "structure_from_the_learned_potentials": {"cell_angstrom": [10.5, 10.5, 29.0], "elements": "Si O O O O Si Si O O O Si O Si O O Si Si O Si Si O O O O O O O Si O O Si O O O O O O O Si O Si Si O O Si O Si O O O O Si O O O O Si O O O Si O O Si O O Si O O Si Si Si O O O O Hf O O Hf Hf O O O O O Hf O O O O O Hf O O O Hf O O O O O O Hf O O Hf Hf Hf O O O O O Hf O O Hf Hf Hf O O Hf O O Hf O O O O Hf Hf O O Hf O Hf O Hf Hf O Hf Hf O V O O O V O O O Ag O Ag O O Ag O Ag O O V V", "tags": "11111010010010001101010101001101001111001001101010010010000111100101101111211121121112111212112221221111212212122111111222222121212211222212222211111111111111111111", "positions_angstrom": [[9.505, 4.008, 11.231], [7.053, 9.18, 12.018], [3.18, 8.978, 10.455], [9.259, 9.819, 13.187], [9.295, 4.59, 12.777], [1.683, 9.349, 5.724], [9.223, 6.703, 9.433], [3.358, 4.165, 8.32], [4.925, 0.256, 5.482], [8.427, 7.927, 10.141], [9.61, 0.079, 5.908], [5.833, 0.377, 7.948], [3.394, 1.896, 11.319], [0.012, 7.313, 8.6], [5.95, 8.423, 5.152], [5.747, 9.278, 8.218], [7.835, 1.721, 9.727], [0.493, 3.37, 11.244], [7.364, 8.308, 5.996], [6.228, 2.105, 11.988], [2.105, 6.207, 7.567], [1.333, 5.342, 12.761], [8.967, 1.576, 5.73], [6.916, 9.722, 14.615], [4.511, 8.769, 7.273], [4.706, 7.303, 11.92], [7.072, 8.589, 7.58], [4.584, 9.181, 5.679], [8.669, 1.81, 15.548], [2.328, 0.724, 11.673], [1.116, 0.447, 8.029], [4.72, 1.507, 12.13], [8.209, 4.13, 6.42], [3.106, 8.949, 5.001], [9.821, 7.206, 12.701], [2.999, 3.416, 11.812], [6.376, 2.026, 10.332], [7.976, 0.056, 9.875], [8.014, 2.541, 6.652], [8.266, 6.064, 8.321], [10.409, 8.726, 12.934], [0.682, 6.831, 7.196], [0.907, 7.991, 6.117], [0.773, 9.061, 11.614], [7.438, 9.143, 10.491], [1.533, 2.036, 8.014], [7.628, 10.118, 13.286], [8.243, 2.182, 8.224], [1.807, 5.265, 10.193], [2.145, 10.183, 7.036], [6.48, 2.259, 6.244], [1.891, 9.903, 10.851], [10.131, 0.107, 7.466], [10.202, 5.732, 6.54], [6.419, 3.571, 12.572], [7.892, 6.78, 5.827], [8.597, 5.654, 6.771], [3.987, 2.076, 7.054], [8.492, 9.428, 5.589], [9.5, 5.416, 10.389], [1.726, 4.354, 11.536], [3.852, 6.597, 9.429], [8.708, 2.74, 10.669], [5.31, 1.259, 6.686], [0.48, 10.253, 5.03], [3.517, 1.95, 9.691], [3.064, 2.584, 8.252], [1.182, 10.37, 9.496], [5.785, 8.772, 9.787], [2.675, 5.5, 8.887], [4.221, 7.75, 10.509], [10.32, 5.777, 13.295], [0.103, 0.179, 20.341], [8.806, 8.372, 18.436], [1.946, 9.294, 22.185], [0.166, 8.287, 16.689], [7.109, 9.433, 18.727], [6.901, 4.37, 16.487], [8.944, 9.294, 22.184], [3.717, 9.474, 18.598], [1.981, 6.79, 19.842], [3.696, 8.968, 23.998], [0.207, 7.921, 20.023], [8.925, 5.491, 18.374], [3.986, 4.352, 16.448], [1.942, 1.321, 21.984], [0.056, 4.292, 18.532], [0.152, 5.441, 20.328], [3.729, 5.43, 20.244], [5.445, 4.042, 22.184], [7.257, 2.704, 20.142], [8.946, 4.046, 22.187], [5.397, 6.904, 19.886], [5.529, 0.302, 18.447], [3.695, 1.275, 23.938], [0.194, 6.527, 23.949], [3.697, 10.407, 22.467], [7.134, 5.439, 20.266], [7.195, 6.526, 23.943], [1.946, 4.046, 22.182], [7.112, 7.997, 20.198], [7.323, 0.174, 20.312], [3.706, 0.193, 20.295], [5.448, 1.656, 19.897], [0.198, 3.716, 23.997], [5.451, 8.311, 18.297], [5.445, 7.822, 23.574], [0.194, 10.409, 22.468], [7.209, 4.15, 18.64], [7.194, 3.716, 23.999], [1.876, 5.246, 18.382], [0.194, 8.97, 23.997], [8.943, 1.322, 21.987], [3.64, 2.745, 20.162], [3.677, 4.101, 18.588], [5.461, 3.107, 18.451], [2.625, 2.046, 15.286], [8.985, 1.539, 19.876], [8.907, 6.88, 19.881], [8.944, 7.822, 23.575], [8.946, 6.573, 21.99], [3.696, 6.526, 23.946], [5.444, 2.57, 23.573], [5.443, 1.321, 21.988], [0.195, 1.276, 23.94], [1.977, 1.533, 19.904], [7.193, 8.967, 23.998], [2.078, 8.195, 18.384], [5.443, 6.569, 21.99], [9.081, 0.41, 18.14], [8.945, 2.571, 23.573], [1.944, 7.823, 23.578], [0.292, 2.723, 19.801], [3.722, 7.977, 20.17], [0.195, 5.161, 22.475], [5.446, 9.292, 22.182], [3.696, 5.16, 22.473], [7.196, 1.275, 23.945], [0.229, 9.286, 18.519], [7.196, 5.158, 22.472], [1.944, 6.573, 21.993], [1.945, 2.571, 23.57], [7.196, 10.409, 22.471], [3.695, 3.717, 23.998], [0.958, 7.457, 15.474], [2.491, 2.478, 17.967], [8.819, 2.901, 18.232], [1.007, 8.6, 14.12], [9.703, 1.82, 16.767], [3.432, 10.394, 16.646], [0.146, 3.332, 16.674], [5.427, 6.367, 15.205], [7.537, 3.476, 14.508], [1.833, 0.128, 18.522], [1.931, 4.283, 15.38], [0.018, 5.951, 14.891], [7.32, 1.136, 12.72], [5.516, 5.418, 12.324], [5.408, 5.657, 18.21], [5.35, 8.296, 14.15], [2.448, 7.032, 15.863], [0.549, 0.728, 16.369], [5.426, 5.276, 16.412], [2.325, 1.184, 16.618]]}, "structure_after_r2SCAN": {"cell_angstrom": [10.5, 10.5, 29.0], "elements": "Si O O O O Si Si O O O Si O Si O O Si Si O Si Si O O O O O O O Si O O Si O O O O O O O Si O Si Si O O Si O Si O O O O Si O O O O Si O O O Si O O Si O O Si O O Si Si Si O O O O Hf O O Hf Hf O O O O O Hf O O O O O Hf O O O Hf O O O O O O Hf O O Hf Hf Hf O O O O O Hf O O Hf Hf Hf O O Hf O O Hf O O O O Hf Hf O O Hf O Hf O Hf Hf O Hf Hf O V O O O V O O O Ag O Ag O O Ag O Ag O O V V", "tags": "11111010010010001101010101001101001111001001101010010010000111100101101111211121121112111212112221221111212212122111111222222121212211222212222211111111111111111111", "positions_angstrom": [[9.518, 4.003, 11.222], [7.039, 9.141, 12.014], [3.221, 8.971, 10.458], [9.279, 9.808, 13.08], [9.274, 4.566, 12.75], [1.683, 9.349, 5.724], [9.222, 6.703, 9.436], [3.358, 4.165, 8.32], [4.925, 0.256, 5.482], [8.43, 7.93, 10.132], [9.61, 0.079, 5.908], [5.833, 0.377, 7.948], [3.4, 1.901, 11.311], [0.012, 7.313, 8.6], [5.95, 8.423, 5.152], [5.747, 9.278, 8.218], [7.844, 1.722, 9.736], [0.509, 3.375, 11.212], [7.364, 8.308, 5.996], [6.238, 2.087, 12.014], [2.105, 6.207, 7.567], [1.299, 5.323, 12.782], [8.967, 1.576, 5.73], [7.045, 9.713, 14.637], [4.511, 8.769, 7.273], [4.763, 7.213, 11.865], [7.072, 8.589, 7.58], [4.584, 9.181, 5.679], [8.437, 1.653, 15.809], [2.334, 0.731, 11.651], [1.116, 0.447, 8.029], [4.724, 1.502, 12.116], [8.209, 4.13, 6.42], [3.106, 8.949, 5.001], [9.825, 7.183, 12.663], [2.999, 3.414, 11.808], [6.396, 2.059, 10.352], [7.974, 0.06, 9.885], [8.014, 2.541, 6.652], [8.266, 6.064, 8.321], [10.424, 8.686, 12.958], [0.682, 6.831, 7.196], [0.907, 7.991, 6.117], [0.885, 9.019, 11.7], [7.43, 9.136, 10.49], [1.533, 2.036, 8.014], [7.655, 10.072, 13.248], [8.243, 2.182, 8.224], [1.834, 5.284, 10.214], [2.145, 10.183, 7.036], [6.48, 2.259, 6.244], [1.923, 9.885, 10.859], [10.131, 0.107, 7.466], [10.202, 5.732, 6.54], [6.432, 3.519, 12.68], [7.892, 6.78, 5.827], [8.597, 5.654, 6.771], [3.987, 2.076, 7.054], [8.492, 9.428, 5.589], [9.512, 5.406, 10.366], [1.727, 4.361, 11.553], [3.854, 6.604, 9.375], [8.734, 2.73, 10.657], [5.31, 1.259, 6.686], [0.48, 10.253, 5.03], [3.532, 1.95, 9.681], [3.064, 2.584, 8.252], [1.2, 10.33, 9.491], [5.813, 8.783, 9.778], [2.675, 5.5, 8.887], [4.218, 7.705, 10.509], [10.277, 5.751, 13.293], [-0.158, -0.08, 20.621], [8.522, 8.142, 18.717], [1.674, 9.039, 22.465], [-0.119, 8.145, 16.872], [6.797, 9.13, 19.035], [6.642, 4.102, 16.763], [8.672, 9.039, 22.463], [3.422, 9.206, 18.859], [1.698, 6.533, 20.122], [3.424, 8.713, 24.278], [-0.073, 7.667, 20.286], [8.644, 5.254, 18.668], [3.728, 4.153, 16.732], [1.669, 1.066, 22.263], [-0.225, 4.054, 18.834], [-0.128, 5.199, 20.612], [3.476, 5.168, 20.52], [5.173, 3.787, 22.464], [6.997, 2.44, 20.41], [8.674, 3.791, 22.467], [5.104, 6.628, 20.178], [5.251, 0.024, 18.739], [3.422, 1.02, 24.218], [-0.078, 6.272, 24.228], [3.424, 10.152, 22.747], [6.857, 5.179, 20.558], [6.923, 6.271, 24.223], [1.674, 3.791, 22.462], [6.821, 7.732, 20.498], [7.077, -0.086, 20.573], [3.418, -0.074, 20.561], [5.179, 1.392, 20.174], [-0.074, 3.461, 24.277], [5.154, 8.019, 18.574], [5.172, 7.567, 23.854], [-0.078, 10.154, 22.748], [6.944, 3.887, 18.935], [6.922, 3.461, 24.279], [1.611, 4.977, 18.685], [-0.078, 8.715, 24.277], [8.67, 1.067, 22.267], [3.363, 2.486, 20.448], [3.412, 3.833, 18.873], [5.193, 2.839, 18.736], [2.508, 1.844, 15.563], [8.744, 1.28, 20.141], [8.629, 6.634, 20.171], [8.672, 7.567, 23.854], [8.674, 6.318, 22.269], [3.424, 6.271, 24.226], [5.172, 2.315, 23.853], [5.17, 1.066, 22.267], [-0.078, 1.021, 24.22], [1.708, 1.258, 20.175], [6.921, 8.712, 24.278], [1.788, 7.919, 18.641], [5.17, 6.314, 22.27], [8.97, 0.222, 18.366], [8.673, 2.316, 23.853], [1.672, 7.568, 23.857], [0.04, 2.472, 20.082], [3.431, 7.716, 20.445], [-0.077, 4.906, 22.754], [5.174, 9.037, 22.461], [3.424, 4.905, 22.752], [6.924, 1.02, 24.224], [-0.041, 9.028, 18.772], [6.923, 4.903, 22.752], [1.672, 6.318, 22.272], [1.673, 2.316, 23.849], [6.924, 10.154, 22.75], [3.423, 3.462, 24.277], [0.717, 7.381, 15.63], [2.255, 2.204, 18.233], [8.571, 2.665, 18.509], [0.85, 8.531, 14.275], [9.491, 1.626, 17.013], [3.183, 10.122, 16.922], [-0.099, 3.173, 16.96], [5.22, 6.169, 15.512], [7.178, 3.231, 14.756], [1.545, -0.124, 18.759], [1.657, 4.046, 15.685], [-0.142, 5.902, 14.897], [7.318, 1.091, 12.717], [5.59, 5.38, 12.344], [5.18, 5.385, 18.49], [6.053, 7.962, 14.972], [2.158, 6.888, 16.086], [0.355, 0.6, 16.526], [5.19, 5.035, 16.696], [2.118, 0.956, 16.855]]}, "run_times": ["melt and quench of 2 cells with the learned potential PET-MAD, 64 runs (164 atoms): 2,254 to 5,257 s each on 4 vCPUs (AMD EPYC, Intel Xeon).", "r²SCAN relaxation, 126 runs (164 atoms): 85 to 1,202 s each on 16 vCPUs (AMD EPYC, Intel Xeon).", "HSE06 single point, 4 runs (164 atoms): 884 to 1,703 s each on 16 vCPUs (Intel Xeon)."]}